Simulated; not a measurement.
{"formula": "AgInSe2", "space_group": "I-42d", "property": "the band gap in LAK, TASK, mTASK or HLE17, semilocal stand-ins for a hybrid", "method": {"name": "a meta-GGA made for gaps, starting from the crystal as relaxed in r²SCAN+rVV10", "program": "VASP 6.6.1", "settings": {"functional": "LAK"}, "run_in": "LAK", "in_general": "Each meta-GGA is self-consistent on the ground state's structure and magnetic order, without spin–orbit coupling. In our tests against measured gaps, mean errors for s–p semiconductors and wide-gap insulators were: TASK +0.1 and −0.5 eV, mTASK +0.4 and +0.5, LAK −0.2 and −2.4, HLE17 −0.3 and −1.7, and r²SCAN −0.6 and −2.5. All were low for oxides with empty d shells, and TASK averaged −0.7 in oxides and fluorides. VASP gives the levels, and our own scripts find the band edges. Any check in GPAW calls Libxc through a wrapper of our own for LAK and HLE17, and makes some of its PAW files afresh."}, "values": {"band_gap_in_LAK_in_eV": 0.77, "excess_of_the_least_direct_gap_over_the_band_gap_in_LAK_in_eV": 0}, "structure": {"cell": {"a": 6.124, "c": 11.774}, "sites": [["Ag", "4a", 0, 0, 0], ["In", "4b", 0, 0, 0.5], ["Se", "8d", 0.2556, 0.25, 0.125]], "relaxed_in": "r²SCAN+rVV10", "starting_structure": "a measured one from the Crystallography Open Database"}, "notes_on_the_results": {"notes": ["Band gap in LAK, by VASP, on the structure that r²SCAN+rVV10 gave: 0.77 eV, direct, at Γ.", "Band gap in r²SCAN+rVV10 itself, by our DFT code in the ground state: 0.36 eV, direct, at Γ."]}, "run_times": {"this_calculation": ["VASP, LAK ground state and band-edge search (8 atoms, 5×5×5 k-mesh): 3.1 min on 16 vCPUs (Intel Xeon)."]}}